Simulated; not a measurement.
{"defect": "a vacancy of O", "passivant": "2 F", "place": "0.3 Å into the Si₀.₅Ge₀.₅ from interface 1, strained Si₀.₅Ge₀.₅(001) under SiO₂", "stack": "SiO₂ on strained Si₀.₅Ge₀.₅(001)", "series": ["the passivants of one O vacancy (at O208, a vacancy of O) in a stack of SiO₂ on strained Si₀.₅Ge₀.₅(001), by the passivant", "2 F, at the vacancy that O208 leaves in a stack of SiO₂ on Si(001) (model 3), and in stacks of the same bonding, by the channel's share of Ge"], "model": "The clean cell has 208 atoms and is 10.9 × 10.9 Å in the plane. It repeats 18 Å of Si₀.₅Ge₀.₅ and 12 Å of amorphous SiO₂, with no vacuum. In the plane the Si₀.₅Ge₀.₅ has r²SCAN's lattice constant of Si (a = 5.444 Å). The alloy is ordered, but its atoms that bond to the film's anions are all Si, and so are those that bear H. Its band edges are those of a 16-atom cell, which in r²SCAN lay within 0.06 eV (about 10% of the gap) of the mean of six random 64-atom ones. The film is one small, fully bonded network of about 2.2 g/cm³, which stands in for the glass. The channel's atoms with one, two and three bonds to O number 2, 5 and 2 at interface 1, and 2, 5 and 0 at interface 2. The cell has the bonds of a model of SiO₂ on Si(001). That is one of 48 networks that were annealed by switching bonds under a model of springs, with six H atoms on chosen sorts of site. The learned potential PET-MAD relaxed the lowest, and r²SCAN chose among eight for a low energy, a clean gap, a small field in the channel and a usual density. The cell was aged until 47 anneals and pushes with PET-MAD proposed nothing that r²SCAN put 0.01 eV lower. r²SCAN then relaxed its atoms and its period. A real interface has many local structures, and this is only one. The disorder of so small a cell leaves a built-in field of about 0.5 V/nm in the film, in HSE06, which shifts its levels with depth.", "method": "Plane-wave PAW DFT in our DFT code, with waves that fade out about a cutoff of 510 eV and end at 561, the one k-point (¼, ¼, ¼) and 0.01 eV of Gaussian smearing. The meta-GGA r²SCAN and the screened hybrid HSE06 each relaxed all the atoms, at a fixed lattice. The learned potential PET-MAD, which knows no charge, relaxed 46 starts of the bare defect and 54 with the passivant, and proposed their forms. Rough neutral single points, and then the relaxed states' orbitals, suggested which charges could be stable with the Fermi level between about -1.6 and 2.5 eV on HSE06's scale below. No charge past ±4 was tried, nor past ±2 in a cell that differs from the clean one only by an O atom or an added H. r²SCAN relaxed the likeliest forms, and any that were built by rule, with the charge +2, +1 or 0 when bare and +2, +1 or 0 with the passivant. In each charge that the bare defect or the passivated one held, it also relaxed any new form among the lowest two that another learned potential found from those forms and 32 or more distortions. For the bare and the passivated defect that search had two rounds, whose starts and forms are counted together, repeats included. The second had more and other distortions, and handed up to twice as many forms to r²SCAN. HSE06 relaxed the lowest of them, and further starts. Each charge's lowest state was then solved again with a free spin and a search for lower electronic states. A charge counts only if it stays at the defect, and its periodic images are removed by this study's own solution of Komsa and Pasquarello's model for layered dielectrics. The single points are only of the charges that HSE06 holds. So small a cell can't show a shallow level. A layer's band edges are calculated apart, in the same functional on a k-mesh, and lined up by the potential at its inner atoms. They are the bulk material's, and lack a thin layer's confinement, though a monolayer's are those of the lone sheet. A crystal's have r²SCAN's shift from spin–orbit coupling, which nothing else has, and a glass's lie in the tails of its bands. No energy has vibrations or temperature.", "known_errors": "Against 10 measured activation energies of H₂'s reaction with dangling bonds and of the H's loss, with zero-point terms, HSE06 was 0.35 eV off on average (16% of their size). That missed our marks, but beat predicting no change between like cases. The others' mean misses were: HISS 0.36 eV (17%), r²SCAN 0.39 eV (18%). At the Si and Ge of a channel, its barriers counted from H₂ in the gas were on average 0.33 eV too low (21%), and its energies to free an H atom 0.48 eV too high (18%). Some of the measured barriers count from H₂ dissolved in the oxide, which could move that first error by 0.1 eV (6%) either way. Those are all in Si, SiGe, SiC or SiO₂, and no other material's, passivant's or step's energy was checked. r²SCAN's anharmonic X–H stretches were on average 2.6% from 12 measured ones, some of them on free surfaces. That failed our check, as it did no better between like cases than predicting no change. Against 10 measured levels of dangling bonds at Si and SiC under SiO₂, HSE06 was 0.58 eV off on average (28% of the gap). That failed our check, as it did no better between like cases than predicting no change. On Si its +1/0 levels were on average 0.31 eV too low (28%), and its 0/−1 levels 0.13 eV too high (12%). On SiC those of a C adatom over a second-layer C, which may not be the measured centre, were 2.01 eV too high (62%). Against 46 measured levels of main-group defects in bulk crystals, placed in the middle of such stacks' channels, HSE06 gave a value for 43, and was 0.13 eV off on average (7% of the gap). That missed our marks, but beat predicting no change between like cases. Against 24 measured levels of transition metals placed likewise, HSE06 was 0.18 eV off on average (13% of the gap). That passed our check. Against 9 measured levels in insulators, which are less surely assigned, HSE06 gave a value for 7, and was 0.54 eV off on average (8% of the insulator's calculated gap), mostly too low. That missed our marks, but beat predicting no change between like cases. Against 36 measured valence offsets at insulators, HSE06 was 0.73 eV off on average (36% of their size), mostly too low. That missed our marks, but beat predicting no change between like cases. HSE06's isotropic hyperfine couplings were a median of 22% from 9 measured ones. That missed our marks, but beat predicting no change between like cases. This stack's HSE06 barrier for electrons from Si₀.₅Ge₀.₅ into amorphous SiO₂, as a mean over its interfaces, is 0.70 eV (23%) under one laboratory's measurement. A 4×4 k-mesh moved r²SCAN's formation energies of seven defects by up to 0.03 eV (about 1%) in a stack on Si that is 12 Å wide, and a Si vacancy's by 0.18 eV (about 5%) in one of 11 Å. The search for forms had one round unless the method says two, and it can miss a lower one, above all in a glass. After one round, a harder search put some charge over 0.1 eV lower in r²SCAN in 18 of 70 random defects, by 0.55 eV on average (19% of those formation energies) and up to 1.3. After two, a third round did so in 8 of 50 others, by 0.47 eV on average (23% of those formation energies) and up to 1.0. A state with fewer than two unpaired electrons had our DFT code's light search for lower electronic states, and its standard one lowered none of 180 such states. In 139 defects, VASP's r²SCAN levels on the same structures differed by 0.02 eV on average (0.8% of the first layer's HSE06 gap). In 73 cases drawn at random, a wider search from another seed found a passivated form over 0.1 eV lower in r²SCAN for 21, by up to 3.44 eV (74% of its binding energy). In 69 cases, VASP's r²SCAN binding energy on the same structures differed by 0.03 eV on average (0.5%).", "notes": ["The lone interstitial: In HSE06's charge +1 it brings the new bonds Si55–F209 and Si64–F209. In HSE06's charge −1 it brings the new bond Si55–F209.", "Bare: Other charges were tried only in r²SCAN, which gave none that HSE06 took up. This cell can't show a shallow level.", "With the passivant: At a level outside the gap of Si₀.₅Ge₀.₅, one of the two charges would in time give its carrier to those bands. It stays at the defect here, since this thin cell's gap is wider or its own atoms hold it."], "conventions": "Edges, levels and orbitals count from each functional's own valence edge of Si₀.₅Ge₀.₅, where that layer comes nearest to the bare defect, though a lone interstitial inside that layer counts from the edge at its own place. A built-in field makes that edge vary with depth, which moves any energy that changes the charge. A binding energy is what it takes to remove the passivant, and a reaction energy is negative where passivation gives energy off. An energy at an edge or at mid-gap has the Fermi level there in Si₀.₅Ge₀.₅, and each defect in its lowest held charge. Atoms keep their numbers in the clean stack, added ones follow those, and z runs across the layers. Each near atom is at its periodic image nearest the defect, so a bond may cross the cell's edge. An IAO charge is an atom's charge in our DFT code's intrinsic atomic orbitals.", "band_edges_eV": {"HSE06": {"Si₀.₅Ge₀.₅": {"valence": 0.0, "conduction": 0.74}, "amorphous SiO₂": {"valence": -3.99, "conduction": 3.48}}, "HISS": {"Si₀.₅Ge₀.₅": {"valence": 0.0, "conduction": 0.98}, "amorphous SiO₂": {"valence": -4.53, "conduction": 4.01}}, "TASK": {"Si₀.₅Ge₀.₅": {"valence": 0.0, "conduction": 0.72}, "amorphous SiO₂": {"valence": -3.81, "conduction": 4.69}}, "r²SCAN": {"Si₀.₅Ge₀.₅": {"valence": 0.0, "conduction": 0.42}, "amorphous SiO₂": {"valence": -3.38, "conduction": 2.99}}, "G₀W₀ from HSE06, in the bulk crystal, on HSE06's scale, with no like correction to the defect's levels": {"known_error": "G₀W₀'s edges aren't shown to be better than the hybrids'. It has no vertex terms or vibrations, its gap of Si is 1.41 eV, or 26% over the 1.12 measured at room temperature, and a start from r²SCAN made seven crystals' gaps 6 to 15% narrower.", "Si₀.₅Ge₀.₅": {"valence": -0.55, "conduction": 0.43}}}, "binding_energy_eV": {"against 2 free F atoms": {"with both in charge 0": {"HSE06": 9.53, "HISS": 9.86, "r²SCAN": 10.0}, "at the valence edge": {"HSE06": 9.53, "HISS": 9.86, "r²SCAN": 10.0}, "at mid-gap": {"HSE06": 9.53, "HISS": 9.86, "r²SCAN": 10.0}, "at the conduction edge": {"HSE06": 9.53, "HISS": 9.86, "r²SCAN": 10.0}}, "against 2 separate atoms of interstitial F, as found at one place 8.4 Å into the Si₀.₅Ge₀.₅": {"at the valence edge, where HSE06 gives that the charge +1": {"HSE06": 3.82, "r²SCAN": 4.23}, "at mid-gap, where HSE06 gives that the charge −1": {"HSE06": 4.52, "r²SCAN": 4.36}, "at the conduction edge, where HSE06 gives that the charge −1": {"HSE06": 3.78, "r²SCAN": 3.94}}}, "reaction_energy_at_mid-gap_eV": {"exchanging atoms with F₂ molecules": {"HSE06": -7.98, "HISS": -8.57, "r²SCAN": -8.29}, "from 2 HF, giving off H₂": {"HSE06": -2.17, "HISS": -2.48, "r²SCAN": -2.65}}, "effect on the gap of Si₀.₅Ge₀.₅": {"bare, it is neutral across the gap; with the passivant, it is neutral across the gap": ["HSE06", "HISS", "TASK", "r²SCAN"]}, "lowest_held_charges_as_the_Fermi_level_rises_through_that_gap": {"bare": {"HSE06": ["0"], "HISS": ["0"], "TASK": ["0"], "r²SCAN": ["0"]}, "passivated": {"HSE06": ["0"], "HISS": ["0"], "TASK": ["0"], "r²SCAN": ["0"]}}, "charge_transition_levels_eV": {"bare": "No deep level was found.", "passivated": {"+2/+1, which are never the lowest together in HSE06": {"r²SCAN": -0.3}, "+2/0": {"HSE06": -0.86, "HISS": -0.81, "TASK": -1.07, "r²SCAN": -0.96}, "+1/0, which are never the lowest together in HSE06": {"HSE06": -1.5, "HISS": -1.49, "TASK": -1.69, "r²SCAN": -1.62}}}, "agreement_of_the_functionals": {"spread_of_the_binding_energy_at_mid-gap": "0.47 eV, or 5% of HSE06's binding energy", "all_give_the_reaction_with_the_elements_one_sign": true}, "bare_at_mid-gap_in_HSE06": [{"charge": "0", "net_spin_moment_mu_B": 0, "atoms": [{"atom": "Si99", "bonds_angstrom": {"O190": 1.657, "Si92": 2.361, "Ge91": 2.398, "Si98": 2.613}, "bond_angles_degrees": [99.5, 102.9, 105.4, 107.1, 111.6, 127.8], "iao_charge": 0.58, "iao_charge_in_the_clean_stack": 1.11}, {"atom": "Si98", "bonds_angstrom": {"O203": 1.658, "Ge95": 2.321, "Si90": 2.322, "Si99": 2.613}, "bond_angles_degrees": [96.2, 102.0, 108.2, 109.8, 111.8, 128.6], "iao_charge": 0.58, "iao_charge_in_the_clean_stack": 1.08}], "distances_across_the_defect_angstrom": {"Si99–Si98": 2.61}, "new_bonds_angstrom": {"Si98–Si99": 2.61}, "largest_move_of_a_host_atom_angstrom": {"within 5 Å": 0.28, "beyond": 0.21}, "included_correction_for_periodic_images_eV": 0.0}], "passivated_in_HSE06": [{"charge": "+2", "net_spin_moment_mu_B": 0, "atoms": [{"atom": "F209", "bonds_angstrom": {"Si90": 1.658}, "iao_charge": -0.53}, {"atom": "F210", "bonds_angstrom": {"Si98": 1.576}, "iao_charge": -0.52}, {"atom": "Si99", "bonds_angstrom": {"O190": 1.635, "Si92": 2.359, "Ge91": 2.378, "Si98": 2.491}, "bond_angles_degrees": [103.1, 104.3, 107.6, 107.7, 111.4, 121.7], "iao_charge": 0.58, "iao_charge_in_the_clean_stack": 1.11}, {"atom": "Si98", "bonds_angstrom": {"F210": 1.576, "O203": 1.63, "O108": 1.799, "Si99": 2.491}, "bond_angles_degrees": [95.2, 98.5, 106.2, 108.1, 109.3, 132.9], "iao_charge": 1.42, "iao_charge_in_the_clean_stack": 1.08}, {"atom": "Si90", "bonds_angstrom": {"F209": 1.658, "O108": 1.808, "Si81": 2.316, "Ge82": 2.363}, "bond_angles_degrees": [87.4, 99.3, 101.0, 110.7, 116.9, 129.3], "iao_charge": 0.96, "iao_charge_in_the_clean_stack": 0.49}, {"atom": "Ge95", "bonds_angstrom": {"Si85": 2.417, "Ge84": 2.444, "Ge103": 2.467}, "bond_angles_degrees": [107.0, 117.7, 129.8], "iao_charge": 0.27, "iao_charge_in_the_clean_stack": -0.16}], "distances_across_the_defect_angstrom": {"Si99–Si98": 2.49}, "new_bonds_angstrom": {"Si90–F209": 1.66, "Si98–Si99": 2.49, "Si98–O108": 1.8, "Si98–F210": 1.58}, "broken_bonds_angstrom": {"Si90–Si98": 2.98, "Ge95–Si98": 3.87}, "largest_move_of_a_host_atom_angstrom": {"within 5 Å": 1.44, "beyond": 0.29}, "localised_orbitals": [{"spin": "both", "filling": 0.0, "share_on_the_near_atoms": 0.59, "largest_shares": {"Ge95": 0.41}}], "included_correction_for_periodic_images_eV": 0.16}, {"charge": "+1", "net_spin_moment_mu_B": 1, "atoms": [{"atom": "F209", "bonds_angstrom": {"Si90": 1.653}, "iao_charge": -0.53}, {"atom": "F210", "bonds_angstrom": {"Si98": 1.585}, "iao_charge": -0.53}, {"atom": "Si99", "bonds_angstrom": {"O190": 1.64, "Si92": 2.359, "Ge91": 2.379, "Si98": 2.482}, "bond_angles_degrees": [102.5, 104.7, 107.2, 107.5, 111.3, 122.4], "iao_charge": 0.57, "iao_charge_in_the_clean_stack": 1.11}, {"atom": "Si98", "bonds_angstrom": {"F210": 1.585, "O203": 1.621, "O108": 1.791, "Si99": 2.482}, "bond_angles_degrees": [94.4, 95.9, 107.0, 107.6, 108.2, 135.7], "iao_charge": 1.42, "iao_charge_in_the_clean_stack": 1.08}, {"atom": "Ge95", "bonds_angstrom": {"Si85": 2.395, "Ge84": 2.434, "Ge103": 2.467}, "bond_angles_degrees": [103.2, 115.1, 126.9], "iao_charge": -0.03, "iao_charge_in_the_clean_stack": -0.16}, {"atom": "Si90", "bonds_angstrom": {"F209": 1.653, "O108": 1.816, "Si81": 2.318, "Ge82": 2.364}, "bond_angles_degrees": [85.1, 97.4, 98.4, 110.8, 116.5, 131.6], "iao_charge": 0.96, "iao_charge_in_the_clean_stack": 0.49}], "distances_across_the_defect_angstrom": {"Si99–Si98": 2.48}, "new_bonds_angstrom": {"Si90–F209": 1.65, "Si98–Si99": 2.48, "Si98–O108": 1.79, "Si98–F210": 1.58}, "broken_bonds_angstrom": {"Si90–Si98": 2.99, "Ge95–Si98": 3.73}, "largest_move_of_a_host_atom_angstrom": {"within 5 Å": 1.47}, "hirshfeld_spins": {"Ge95": 0.5}, "hyperfine_couplings_MHz": [{"atom": "F209", "isotope": "F-19", "isotropic": 390.4, "principal_values": [372.8, 373.3, 425.1]}, {"atom": "Ge95", "isotope": "Ge-73", "isotropic": -114.6, "principal_values": [-171.7, -86.8, -85.3]}, {"atom": "Si80", "isotope": "Si-29", "isotropic": -44.9, "principal_values": [-51.3, -42.5, -40.9]}, {"atom": "Si104", "isotope": "Si-29", "isotropic": -29.7, "principal_values": [-37.2, -26.5, -25.3]}], "included_correction_for_periodic_images_eV": 0.08}, {"charge": "0", "net_spin_moment_mu_B": 0, "atoms": [{"atom": "F209", "bonds_angstrom": {"Si98": 1.603}, "iao_charge": -0.53}, {"atom": "F210", "bonds_angstrom": {"Si99": 1.604}, "iao_charge": -0.53}, {"atom": "Si99", "bonds_angstrom": {"F210": 1.604, "O190": 1.616, "Si92": 2.322, "Ge91": 2.339}, "bond_angles_degrees": [98.7, 100.3, 102.8, 114.9, 117.0, 118.2], "iao_charge": 1.11, "iao_charge_in_the_clean_stack": 1.11}, {"atom": "Si98", "bonds_angstrom": {"F209": 1.603, "O203": 1.641, "Ge95": 2.303, "Si90": 2.328}, "bond_angles_degrees": [96.7, 100.3, 109.3, 112.4, 117.1, 117.7], "iao_charge": 1.13, "iao_charge_in_the_clean_stack": 1.08}], "distances_across_the_defect_angstrom": {"Si99–Si98": 3.97}, "new_bonds_angstrom": {"Si98–F209": 1.6, "Si99–F210": 1.6}, "largest_move_of_a_host_atom_angstrom": {"within 5 Å": 1.28}, "included_correction_for_periodic_images_eV": 0.0, "near_atoms_angstrom": {"F210": [-0.6, 0.37, -0.63], "F209": [0.86, -0.63, 0.85], "Si98": [1.26, -1.12, -0.63], "Si99": [-1.77, 1.41, -0.94], "O108": [-1.1, -2.69, -0.37], "O190": [-2.25, 1.86, 0.53], "Si90": [-0.32, -2.34, -1.82], "Ge95": [2.42, 0.36, -1.96], "O200": [1.42, 2.16, 1.93], "O203": [2.49, -2.11, -0.17], "Si92": [-0.57, 2.93, -2.22], "Si105": [2.02, 3.16, 0.77], "Ge84": [0.89, 1.51, -3.46], "Ge91": [-3.23, 0.05, -2.16], "Si81": [-1.72, -1.25, -3.44], "Ge103": [3.63, 1.77, -0.32], "O157": [-0.08, -2.4, 3.34], "O188": [2.43, -2.25, 2.52], "Si123": [3.34, -2.2, 1.21], "O152": [4.37, -0.96, 1.39], "Si127": [1.38, -3.01, 3.49]}}], "higher_forms_with_the_passivant": {"charge +2": {"r²SCAN": [{"eV_higher": 0.28, "net_spin_moment_mu_B": 0, "new_bonds_angstrom": {"Si90–O107": 1.88, "Si90–F209": 2.04, "Si98–F209": 1.64, "Si98–F210": 1.68, "Si99–F210": 2.04}, "broken_bonds_angstrom": {"Si90–Si98": 3.45}}]}, "charge +1": {"r²SCAN": [{"eV_higher": 0.27, "net_spin_moment_mu_B": 1, "new_bonds_angstrom": {"Si90–O107": 1.93, "Si90–F209": 1.96, "Si98–F209": 1.66, "Si98–F210": 1.58}, "broken_bonds_angstrom": {"Si90–Si98": 3.4}}]}, "charge 0": {"r²SCAN": [{"eV_higher": 0.16, "net_spin_moment_mu_B": 0, "new_bonds_angstrom": {"Si98–F210": 1.65, "Si99–F209": 1.62}}, {"eV_higher": 1.16, "net_spin_moment_mu_B": 0, "new_bonds_angstrom": {"Si90–F209": 1.64, "Si98–Si99": 2.58, "Si98–F210": 1.61}, "broken_bonds_angstrom": {"Si90–Si98": 3.39}}, {"eV_higher": 1.38, "net_spin_moment_mu_B": 0, "new_bonds_angstrom": {"Si98–F210": 1.88, "Si99–F210": 1.77, "Si123–F209": 1.74}}, {"eV_higher": 1.83, "net_spin_moment_mu_B": 0, "new_bonds_angstrom": {"Si90–F209": 1.65, "Si98–Si99": 2.49, "Si98–O108": 1.79, "Si98–F210": 1.6}, "broken_bonds_angstrom": {"Si90–Si98": 3.07, "Ge95–Si98": 3.41}}]}}, "run_times": ["r²SCAN relaxation in our DFT code, 43 runs (207 to 209 atoms): 57 to 904 s each on 16 vCPUs (AMD EPYC, AMD EPYC 9755, Intel Xeon, Intel Xeon 6975P-C).", "search of the defect's forms with the learned potential PET-MAD, 6 runs (207 to 209 atoms): 139 to 333 s each on 16 vCPUs (AMD EPYC).", "r²SCAN single point with a search for lower states in our DFT code, 5 runs (207 to 209 atoms): 113 to 291 s each on 16 vCPUs (AMD EPYC, Intel Xeon, Intel Xeon 6975P-C).", "r²SCAN rough single points on the proposed forms in our DFT code, 10 runs (207 to 209 atoms): 34 to 279 s each on 16 vCPUs (AMD EPYC, Intel Xeon, Intel Xeon 6975P-C).", "relaxations with a learned potential, and not DFT, 14 runs (207 to 209 atoms): 5 to 15 s each on one shared H100.", "HSE06 relaxation in our DFT code, 8 runs (208 to 209 atoms): 239 to 5,089 s each on 16 vCPUs (AMD EPYC, AMD EPYC 9755, Intel Xeon, Intel Xeon 6975P-C).", "HSE06 single point with a search for lower states in our DFT code, 2 runs (207 to 208 atoms): 31 to 32 s each on one H200.", "HSE06 relaxation in our DFT code (207 atoms): 20 s on one H200.", "HISS single point with a search for lower states in our DFT code (207 atoms): 59 s on one H200.", "HISS single point with a search for lower states in our DFT code, 4 runs (208 to 209 atoms): 49 to 64 s each on one H100.", "TASK single point with a search for lower states in our DFT code, 2 runs (207 to 208 atoms): 99 to 202 s each on 16 vCPUs (AMD EPYC).", "r²SCAN relaxation in our DFT code, 20 runs (209 atoms): 10 to 26 s each on one H100.", "r²SCAN single point with a search for lower states in our DFT code, 5 runs (209 atoms): 12 to 29 s each on one H100.", "HSE06 relaxation in our DFT code, 3 runs (209 atoms): 16 to 30 s each on one H100.", "HSE06 single point with a search for lower states in our DFT code, 3 runs (209 atoms): 36 to 44 s each on one H100.", "TASK single point with a search for lower states in our DFT code, 3 runs (209 atoms): 12 to 25 s each on one H100.", "HSE06 single point with a search for lower states in our DFT code, 3 runs (209 atoms): 578 to 1,014 s each on 32 vCPUs (AMD EPYC, Intel Xeon)."]}